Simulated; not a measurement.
{"formula": "LaZn3", "space_group": "Pmmn", "property": "relaxed structure and formation energy", "method": {"name": "r²SCAN", "program": "dft", "known_error": "On alloys and other crystals with few anions or none in our tests, it missed measured formation enthalpies by 0.05 eV per atom and volumes by 1.5% on average. Its competing phases and elements may have used any of our builds. Put on one zero, their energies agreed within 0.13 meV per atom in nine of ten, but about one magnetic run in fifty ended in another state."}, "notes": ["A learned potential took the relaxation's first steps, and DFT finished it. No distortion of lower symmetry was looked for, except any that an order of spins or orbitals brings, so the crystal may be unstable against one.", "The hull is built from a list of measured and predicted phases of these elements, in the same method. Most of those were relaxed by a learned potential and then loosely by DFT, which in a few left the potential's cell as it was.", "The states at the Fermi level are averaged over about 0.1 eV.", "A label such as Zn1 counts that element's sites, in the structure's order.", "The formation energy is relative to double hcp La and hcp Zn."], "structure": {"origin_choice": 2, "cell": {"a": 4.285, "b": 6.479, "c": 5.98}, "sites": [["La", "2a", 0.25, 0.25, 0.1138], ["Zn", "2b", 0.25, 0.75, 0.3153], ["Zn", "4e", 0.25, 0.0334, 0.6269]], "relaxed_in": "r²SCAN", "before_relaxation": {"source": "a calculated one from the Alexandria database", "space_group": "Pmmn", "origin_choice": 2, "cell": {"a": 4.361, "b": 6.474, "c": 5.999}, "sites": [["La", "2a", 0.25, 0.25, 0.1141], ["Zn", "2b", 0.25, 0.75, 0.3011], ["Zn", "4e", 0.25, 0.0263, 0.6312]]}}, "values": {"formation_energy_eV_per_atom": -0.342, "energy_above_hull_meV_per_atom": 41, "cohesive_energy_eV_per_atom": 2.43, "band_gap_eV": 0.0, "states_at_fermi_level_per_eV_per_atom": 0.63, "unenhanced_sommerfeld_coefficient_mJ_per_K2_per_mol_of_atoms": 1.49, "density_g_per_cm3": 6.7, "volume_Å3_per_atom": 20.75, "magnetic_order": "none", "dimensions_of_bonding": 3, "is_polar": false, "nearest_neighbours_Å": {"Zn–Zn": 2.58, "La–Zn": 3.22}, "neighbours": {"La": "12 Zn at 3.22 to 3.46 Å", "Zn1": "6 Zn (4 at 2.58 and 2 at 2.62 Å) and 4 La (2 at 3.34 and 2 at 3.46 Å)", "Zn2": "6 Zn at 2.58 to 2.81 Å and 4 La (2 at 3.22, 1 at 3.23 and 1 at 3.37 Å)"}, "lowest_mixture_of_other_formulas": [{"formula": "LaZn4", "space_group": "Cmcm", "share_of_atoms": 0.625, "formation_energy_eV_per_atom": -0.372, "structure_is_from": "the Materials Project"}, {"formula": "LaZn2", "space_group": "Imma", "share_of_atoms": 0.375, "formation_energy_eV_per_atom": -0.4, "structure_is_from": "the Materials Project"}], "energy_above_that_mixture_meV_per_atom": 41}, "notes_on_the_results": {"notes": ["Another structure of this formula, one built by analogy with a form of PrZn₃, in space group Cmcm, lies 20 meV per atom below the crystal. That structure has a formation energy of −0.362 eV per atom and 20.1 Å³ per atom, and is listed with 8 atoms in its primitive cell. On its own mesh of k-points, that structure's gap is zero in r²SCAN.", "No lower state came from starting with parallel or opposed spins."]}, "run_times": {"relaxation_and_ground_state": ["The learned potential PET-MAD, first guess at the structure, which DFT may not use (8 atoms): 13 s on 4 vCPUs (AMD EPYC).", "r²SCAN single point, 10 runs (8 atoms): from 10 s (180 k-points, light settings) to 45 s (540 k-points) on 4 vCPUs (Intel Xeon), summing to 3.3 min.", "r²SCAN single point, 4 runs (16 atoms, spin-polarised, light settings): from 10 s (105 k-points) to 18 s (96 k-points) on 16 vCPUs (Intel Xeon), summing to 49 s.", "r²SCAN relaxation, 2 runs (8 atoms): 12 s (540 k-points, 4 steps) and 18 s (240 k-points, 6 steps) on 16 vCPUs (Intel Xeon).", "r²SCAN single point with band energies (8 atoms, 280 k-points, bands at 246 k-points): 12 s on 16 vCPUs (Intel Xeon).", "Together these used 38 vCPU-minutes."]}}